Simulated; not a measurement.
{"formula": "PdSnSe4", "space_group": "C2/m", "property": "spin–orbit splittings at the band edges", "method": {"name": "r²SCAN with spin–orbit coupling", "program": "dft", "known_error": "In our tests on 11 semiconductors with no atom heavier than tellurium, r²SCAN's split-off energies were typically 5% under the measured ones (in Carrier and Wei, arXiv:cond-mat/0403409), while its gaps are usually too narrow, and its spin splittings have had only one test against measurement (Sakano et al., arXiv:1205.3005)."}, "notes": ["The bands, and so the gap, were made self-consistent with spin–orbit coupling, with no atom moved.", "The crystal has an inversion, which with time reversal keeps every level twofold, so no band's spins are split.", "Coordinates of k are in the reciprocal axes of the conventional cell."], "caution": "Some of these results are doubtful; see the notes after them.", "structure": {"cell": {"a": 11.631, "b": 3.782, "c": 6.48, "beta": 100.63}, "sites": [["Pd", "2a", 0, 0, 0], ["Sn", "2d", 0, 0.5, 0.5], ["Se", "4i", 0.1317, 0, 0.3571], ["Se", "4i", 0.3784, 0, 0.1062]], "relaxed_in": "r²SCAN+rVV10", "starting_structure": "a calculated one from the Open Quantum Materials Database"}, "values": {"r²SCAN_gap_without_the_coupling_eV": 0.14, "r²SCAN_gap_with_the_coupling_eV": 0.1, "valence_top_at": "Γ", "conduction_bottom_at": "near k = (0.75, 0.25, 0.17)", "valence_spin_splitting_meV": 0, "valence_spin_splitting_coefficient_α_eV_Å": 0, "conduction_spin_splitting_meV": 0, "conduction_spin_splitting_coefficient_α_eV_Å": 0}, "ground_state": {"method": "r²SCAN+rVV10", "program": "dft", "energy_above_hull_meV_per_atom": 0, "magnetic_order": "none"}, "notes_on_the_results": {"notes": ["Without the coupling, the valence edge at Γ has three levels within 877 meV. With it, the second pair of levels there lies 683 meV lower than the first, and the third 1.08 eV lower. The closest fit to one threefold level has a split-off energy of 488 meV. That doesn't count as a value, since levels so far apart may be unrelated, and fit by chance.", "Without the coupling, the conduction edge isn't a threefold level that lies clear of the other bands, so it gets no split-off energy.", "The remaining notes are on the crystal's structure and ground state.", "The crystal's relaxation began in space group P-1 with 6 atoms in the primitive cell, and ended within 0.03 Å of the higher symmetry of space group C2/m.", "In r²SCAN+rVV10, a gap as narrow as this crystal's is often half the real one, or less."]}, "run_times": {"this_property": ["r²SCAN single point, 2 runs (6 atoms): 14 s (72 k-points) and 26 s (300 k-points) on 4 vCPUs.", "r²SCAN single point with band energies (6 atoms, 160 k-points, bands at 470 k-points): 14 s on 16 vCPUs (AMD EPYC).", "r²SCAN single point with band energies, 2 runs (6 atoms, 160 k-points): 16 s (bands at 38 k-points) and 18 s (bands at 45 k-points) on 4 vCPUs (AMD EPYC).", "r²SCAN+SOC single point with band energies (6 atoms, 112 k-points, with a search for the band edges over many further k-points): 14 s on 16 vCPUs (AMD EPYC).", "Together these used 12 vCPU-minutes."]}}